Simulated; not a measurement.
{"formula": "Cu2HgSiTe4", "space_group": "I-42m", "property": "point defect", "of": {"defect": "P on Si's site"}, "method": {"name": "r²SCAN+rVV10 supercell at one k-point, searched from several starting structures in PBEsol, corrected for its size, and set against HSE06's band edges, with the energies of the states that are stable or nearly so from a larger supercell of 128 atoms", "program": "VASP 6.6.1, with our DFT code for the band edges and the permittivity, and pydefect 0.10.1 for the correction", "known_error": "Twenty donors' levels were 0.15 eV from measured ones on average, but the seven deeper than 0.1 eV were 0.4 off and the worst 1.4; formation energies were 0.5 eV off for Schottky and Frenkel pairs, nearly all in halides, and a like calculation of neutral oxygen vacancies was 0.8 eV off; those tests had no larger supercell."}, "notes": ["Charges from +1 to −1 were calculated, in a supercell of 48 atoms whose images lie 11.3 Å apart. There, at one mean-value k-point, away from Γ, VASP relaxed eleven defect structures with PBEsol, and then, with r²SCAN+rVV10, the best at each charge that the defect held. A relaxation stops, often at its first step in the second functional, once it is predicted to gain under 4 meV more in the first or 8 meV in the second, and that gain is counted. One that runs out of steps may have up to 50 meV left. The size correction (after Kumagai and Oba) uses a static permittivity of 13.5 to 16.0 by axis, from our DFT code's perturbation theory with r²SCAN. That functional gives this crystal a direct gap of only 0.36 eV, so the permittivity is a rough one, from a coarse k-mesh that avoids the points of high symmetry.", "Only the nearest neighbours are listed, so longer bonds may be left out.", "The remaining notes are on the crystal's structure and ground state.", "The ground state's two gaps alone don't show whether spin–orbit coupling has inverted the bands.", "r²SCAN+rVV10 puts Cu's and Ag's filled d levels too high, so such a compound's gap is typically 0.6 to 1.1 eV too narrow, and can close.", "With spin–orbit coupling a gap in r²SCAN+rVV10 is usually too narrow, unless the bands are inverted, so it needn't be nearer the real one than the gap without."], "caution": "Some of these results are doubtful; see the notes after them.", "values": {"host_band_gap_eV": 0.84, "stable_charges": [1, 0], "transition_levels": [{"charges": "+1/0", "above_valence_band_eV": 0.58, "below_conduction_band_eV": 0.26}], "formation_energy_with_fermi_level_at_valence_band_top_eV": {"+1": 1.04, "0": 1.62, "-1": 2.53}, "formation_energy_with_fermi_level_in_mid_gap_eV": 1.46, "growth_for_these_energies": {"favours_the_defect": "most", "chemical_potentials_from_elements_at_0_K_eV": {"P": -0.43, "Si": -0.12}, "in_equilibrium_with": ["solid HgTe from the Materials Project", "solid Cu₃SiTe₄ from Alexandria", "solid Hg₂SiTe₄ (structure by analogy)", "solid CuSi₂P₃ from Alexandria"]}, "unpaired_electrons": {"+1": 0, "0": 1}, "capture_of_a_carrier": {"charge_before": 0, "captures": "hole", "zero_phonon_line_eV": 0.58, "relaxation_energy_eV": 0.13, "mean_phonon_energy_meV": 12, "huang_rhys_factor": 10.6, "classical_barrier_to_nonradiative_capture_eV": 0.4, "emission_peak_if_radiative_eV": 0.45, "emission_width_at_300_K_eV": 0.19}}, "structure": {"cell": {"a": 6.116, "c": 11.78}, "sites": [["Cu", "4d", 0, 0.5, 0.25], ["Hg", "2a", 0, 0, 0], ["Si", "2b", 0, 0, 0.5], ["Te", "8i", 0.2295, 0.2295, 0.3646]], "relaxed_in": "r²SCAN+rVV10", "starting_structure": "a calculated one from the Materials Project"}, "ground_state": {"method": "r²SCAN+rVV10", "program": "our DFT code", "energy_above_hull_meV_per_atom": 0, "magnetic_order": "none"}, "notes_on_the_results": {"notes": ["Aligned by the mean electrostatic potential, HSE06's valence-band top lies 0.41 eV below r²SCAN+rVV10's, and its conduction-band bottom 0.14 eV above r²SCAN+rVV10's, whose gap is 0.30 eV with the supercell's settings. These values leave out spin–orbit coupling, which narrows the ground state's gap by 0.16 eV. Unless it is said below, a deep level stays put while those edges move, so its depth changes by that edge's shift.", "With r²SCAN+rVV10, VASP also relaxed the states that are stable or nearly so in a larger supercell, of 128 atoms whose images lie 17.0 Å apart, and corrected them likewise. That changed their energies by 0.00 eV at +1, −0.04 eV at 0 and −0.03 eV at −1. The results include those changes, while the structures, the relaxation that follows a capture and any other state's energy are the first cell's. Counting from the valence-band top, the first cell alone gave (+1/0) at 0.62 eV.", "No negative state was found to be stable in the gap (though the crossing (0/−1) lies only 0.07 eV inside the conduction band).", "At a charge of +1, it has 4 Te at 2.55 to 2.57 Å, where Si had 4 Te at 2.55 Å. At a charge of 0, with one unpaired electron and 67% of the atoms' spin on four Te and one P, it has 4 Te at 2.62 Å, where Si had 4 Te at 2.55 Å.", "At a charge of 0 the defect can capture a hole from the valence-band top, which frees 0.58 eV. The atoms then move, by 3.8 amu^½ Å in mass-weighted distance, and give 0.13 eV to phonons, so the emission peaks at 0.45 eV. Of that relaxation, 0.03 eV is the correction for the cell's size, mostly for the ions' polarisation beyond it. The motion and its forces are only those within the cell. By the forces that set off that motion, the phonons' mean energy is 12 meV, and so the Huang–Rhys factor is 11. That makes the band 0.09 eV wide at half its height in the cold, and 0.19 eV at 300 K. The two states' parabolas cross 0.40 eV up, which is the classical barrier to capture without light. Any error in HSE06's gap passes into these energies. Stiff modes rule the phonons' mean energy, so the Huang–Rhys factor is a lower bound. In our tests in GaN, this method's emission peaks were 0.15 to 0.9 eV too low.", "Not every starting structure settled in the search for a distortion that traps an electron at a charge of +1, so a lower state at a charge of 0 may have been missed."]}, "run_times": {"this_property": ["Our DFT code, r²SCAN single point, 2 runs (8 atoms): 7 s (75 k-points) and 16 s (200 k-points) on 4 vCPUs (AMD EPYC).", "Our DFT code, r²SCAN single point with band energies, 4 runs (8 atoms, 5×5×5 k-mesh): from 11 s (bands at 3 k-points) to 19 s (bands at 70 k-points) on 4 vCPUs (AMD EPYC), summing to 55 s.", "Our DFT code, HSE06 single point with band energies (8 atoms, 75 k-points, bands at 2 k-points): 59 s on 16 vCPUs (AMD EPYC).", "Our DFT code, HSE06 single point (8 atoms, 75 k-points): 40 s on 16 vCPUs (AMD EPYC).", "Our DFT code, r²SCAN DFPT permittivity and Born charges with their ground state (8 atoms, 75 k-points): 3.9 min on 16 vCPUs (AMD EPYC).", "Our DFT code, r²SCAN DFPT Γ-point phonons with their ground state (8 atoms, 75 k-points): 12 min on 16 vCPUs (AMD EPYC).", "pydefect, finite-size charge corrections, 14 runs: 2 to 4 s each on 4 vCPUs (AMD EPYC), summing to 44 s.", "Its runs, timed or not, include those on the perfect crystal, and any on an element, but not those behind its hull of competing phases."]}}